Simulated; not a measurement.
{"formula": "CsBi4Te6", "space_group": "C2/m", "property": "relaxed structure and ground state", "method": {"name": "r²SCAN", "program": "dft", "spin_orbit_shift_from": {"band gap": "r²SCAN+SOC", "formation energy": "r²SCAN+SOC"}, "in_general": "The crystal is relaxed with density functional theory in a plane-wave PAW code, using r²SCAN, a meta-GGA functional, with spin. DFT starts from a learned potential's guess (PET-MAD or PET-OMat) where that lies near the starting structure, and from the starting structure too where the guess goes far. A few collinear magnetic orders are tried wherever a moment survives, and the relaxation keeps the starting symmetry unless such an order lowers it. All this is at 0 K, for perfectly ordered crystals, without zero-point energy, spin–orbit coupling, a Hubbard U or long-range dispersion forces.", "caveats": ["The edges weren't searched for, so the gap with spin–orbit coupling may be narrower."]}, "values": {"volume_Å3_per_atom": 38.24, "density_g_per_cm3": 6.85, "formation_energy_eV_per_atom": -0.437, "cohesive_energy_eV_per_atom": 2.57, "band_gap_eV": 0.61, "least_direct_gap_eV": 0.62, "formation_energy_with_spin_orbit_eV_per_atom": -0.373, "band_gap_with_spin_orbit_eV": 0.12, "magnetic_order": "none"}, "structure": {"cell": {"a": 52.559, "b": 4.43, "c": 14.709, "beta": 100.77}, "sites": [["Cs", "4i", 0.0551, 0, 0.0151], ["Cs", "4i", 0.3127, 0, 0.985], ["Bi", "4i", 0.015, 0, 0.297], ["Bi", "4i", 0.0408, 0, 0.6404], ["Bi", "4i", 0.1363, 0, 0.2556], ["Bi", "4i", 0.1638, 0, 0.5922], ["Bi", "4i", 0.2649, 0, 0.2443], ["Bi", "4i", 0.2869, 0, 0.5876], ["Bi", "4i", 0.3849, 0, 0.2211], ["Bi", "4i", 0.4099, 0, 0.556], ["Te", "4i", 0.0819, 0, 0.2945], ["Te", "4i", 0.1064, 0, 0.6028], ["Te", "4i", 0.1241, 0, 0.9182], ["Te", "4i", 0.2037, 0, 0.2623], ["Te", "4i", 0.2252, 0, 0.5754], ["Te", "4i", 0.2395, 0, 0.8944], ["Te", "4i", 0.3242, 0, 0.2604], ["Te", "4i", 0.3453, 0, 0.5694], ["Te", "4i", 0.3764, 0, 0.8819], ["Te", "4i", 0.4416, 0, 0.2184], ["Te", "4i", 0.4655, 0, 0.5309], ["Te", "4i", 0.4917, 0, 0.8455]], "relaxed_in": "r²SCAN", "starting_structure": "a measured one from the Crystallography Open Database", "before_relaxation": {"space_group": "C2/m", "cell": {"a": 51.68, "b": 4.385, "c": 14.458, "beta": 101.48}, "sites": [["Cs", "4i", 0.0544, 0, 0.0091], ["Cs", "4i", 0.313, 0, 0.984], ["Bi", "4i", 0.015, 0, 0.2875], ["Bi", "4i", 0.0395, 0, 0.636], ["Bi", "4i", 0.1362, 0, 0.2502], ["Bi", "4i", 0.1627, 0, 0.5917], ["Bi", "4i", 0.2647, 0, 0.2411], ["Bi", "4i", 0.2876, 0, 0.5888], ["Bi", "4i", 0.3856, 0, 0.2222], ["Bi", "4i", 0.4115, 0, 0.5632], ["Te", "4i", 0.0799, 0, 0.2845], ["Te", "4i", 0.1043, 0, 0.6001], ["Te", "4i", 0.1235, 0, 0.921], ["Te", "4i", 0.202, 0, 0.2563], ["Te", "4i", 0.2249, 0, 0.5766], ["Te", "4i", 0.2396, 0, 0.9015], ["Te", "4i", 0.3245, 0, 0.2572], ["Te", "4i", 0.3467, 0, 0.5726], ["Te", "4i", 0.3772, 0, 0.891], ["Te", "4i", 0.4426, 0, 0.2194], ["Te", "4i", 0.4678, 0, 0.5388], ["Te", "4i", 0.4924, 0, 0.8594]]}}, "measured": ["Measured at an unlisted temperature: a = 51.680 Å, b = 4.385 Å, c = 14.458 Å and β = 101.48° (Lin et al., Dalton Transactions, 2016; COD 7039715). The relaxed volume is 4.8% larger. In the measured cell, the relaxed fractional coordinates put every atom within 0.20 Å of its measured place."], "notes_on_the_results": {"notes": ["Relaxed CsBi₄Te₆: space group C2/m, 44 atoms in the primitive cell, 38.24 Å³ per atom, 6.85 g/cm³", "Neighbours: Cs1 has 10 Te at 4.09 to 4.37 Å. Cs2 has 9 Te at 3.83 to 4.21 Å. Bi1 and Bi2 have 5 Te at 3.02 to 3.59 Å and 1 Bi at 3.24 Å. Bi3 has 6 Te (3 at 2.99 to 3.02 and 3 at 3.40 to 3.52 Å). Bi4, Bi6, Bi7 and Bi8 have 6 Te at 2.99 to 3.44 Å. Bi5 has 6 Te at 2.99 to 3.42 Å [BiTe₆ octahedron, uneven bonds, angles 81 to 96°]. Te1 has 4 Bi (1 at 3.02, 2 at 3.09 and 1 at 3.52 Å) and 1 Cs at 4.09 Å. Te2, Te5 and Te8 have 6 Bi at 3.05 to 3.59 Å. Te3, Te6 and Te9 have 2 Bi at 2.99 Å (95 to 96° apart) and 3 Cs at 3.83 to 4.26 Å. Te4 has 4 Bi (2 at 3.10, 1 at 3.28 and 1 at 3.52 Å) and 2 Cs at 4.21 Å. Te7 has 4 Bi (3 at 3.08 and 1 at 3.35 Å) and 1 Cs at 3.98 Å. Te10 has 3 Bi (1 at 2.99 and 2 at 3.06 Å) and 2 Cs at 4.12 Å. Te11 has 5 Bi (1 at 3.01, 2 at 3.32 and 2 at 3.38 Å). Te12 has 2 Bi at 3.02 Å (94° apart) and 4 Cs (2 at 4.13 and 2 at 4.37 Å).", "DFT ends in this structure both from the starting structure and from a learned potential's guess.", "Formation energy: −0.437 eV per atom, from bcc Cs (space group Im-3m), rhombohedral Bi (space group R-3m) and trigonal Te (space group P3_121).", "Magnetism: no moments survive from a start with parallel spins.", "Band gap (r²SCAN): 0.61 eV, indirect, from Γ to a point near k = (0.37, 0, −0.15). At their nearest, the two edges' k-points lie 0.07 Å⁻¹ apart. The least direct gap is 0.62 eV, at Γ. Here k is in the reciprocal axes of the conventional cell.", "Band gap in r²SCAN, with spin–orbit coupling: 0.12 eV, against 0.61 eV without it. The edges weren't searched for, so the gap with it may be narrower. With it the least direct gap is 0.15 eV. The gaps alone don't show whether the coupling has inverted the bands.", "In r²SCAN the coupling raises the formation energy by 0.064 eV per atom, to −0.373."]}, "run_times": {"this_calculation": ["The learned potential PET-MAD, first guess at the structure, which DFT may not use (44 atoms): 12 s on 4 vCPUs (AMD EPYC).", "r²SCAN single point, 3 runs (44 atoms): from 21 s (20 k-points) to 69 s (20 k-points, spin-polarised) on 16 vCPUs (AMD EPYC), summing to 1.9 min.", "r²SCAN relaxation, 3 runs (44 atoms): from 49 s (40 k-points, 2 steps) to 2.9 min (40 k-points, 7 steps) on 16 vCPUs (AMD EPYC), summing to 5.0 min.", "r²SCAN single point with band energies, 4 runs (44 atoms, 40 k-points): from 58 s (bands at 20 k-points) to 3.2 min (bands at 37 k-points) on 16 vCPUs, summing to 8.2 min.", "r²SCAN+SOC single point with band energies (44 atoms, 20 k-points, bands at 11 k-points): 3.0 min on 16 vCPUs (AMD EPYC).", "Together these used 4.8 vCPU-hours."]}}